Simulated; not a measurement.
{"formula": "MgS", "space_group": "P6_3mc", "property": "elastic stiffness", "method": {"name": "r²SCAN, from the stresses under strains of about 1% with the atoms relaxed, at 0 K", "program": "dft", "known_error": "In our tests of r²SCAN on semiconductors and insulators without moments, the bulk modulus was typically 6% from the measured one (167 crystals), and the shear modulus 4%, mostly too high (57)."}, "notes": ["The constants are the independent ones, in Voigt's notation, with x along a and y in the plane of a and b.", "The first three moduli are a polycrystal's, as Hill's means of Reuss's and Voigt's bounds, and they give the sound speeds and the Debye temperature. The hydrostatic bulk modulus is a single crystal's, in the limit of zero pressure. The minimum conductivity is Cahill's estimate of what vibrations alone would carry in the same solid fully disordered, at high temperature, and isn't the crystal's.", "An elastically stable crystal can still have unstable vibrations.", "The remaining notes are on the crystal's structure and ground state.", "The gap in r²SCAN is typically 20 to 30% too narrow, by our tests."], "values": {"bulk_modulus_GPa": 59.7, "shear_modulus_GPa": 21.0, "young_modulus_GPa": 56.3, "poisson_ratio": 0.34, "elastically_stable": true, "elastic_constants_GPa": {"C11": 90.6, "C12": 49.6, "C13": 42.6, "C33": 87.4, "C44": 20.0}, "density_g_per_cm3": 2.06, "hydrostatic_bulk_modulus_GPa": 59.7, "bulk_modulus_bounds_GPa": [59.7, 59.8], "shear_modulus_bounds_GPa": [20.9, 21.0], "universal_anisotropy_index": 0.02, "bulk_over_shear_modulus": 2.85, "young_moduli_along_x_y_z_GPa": [57.9, 57.9, 61.5], "linear_compressibilities_along_x_y_z_per_TPa": [5.19, 5.19, 6.38], "longitudinal_sound_speed_km_per_s": 6.52, "transverse_sound_speed_km_per_s": 3.19, "mean_sound_speed_km_per_s": 3.58, "debye_temperature_K": 377, "minimum_lattice_thermal_conductivity_W_per_m_K": 0.9}, "measured": ["Measured on MgS (Fm-3m): bulk modulus 78.9 GPa (powder, high-pressure equation of state).", "Measured on MgS (Fm-3m): bulk modulus 78.9 GPa.", "Measured on MgS (cubic, Fm-3m): density 2.68 g/cm³ (theoretical density).", "Measured on MgS (Fm-3m): density 2.66 g/cm³ (calculated from X-ray cell)."], "structure": {"cell": {"a": 4.029, "c": 6.455}, "sites": [["Mg", "2b", "1/3", "2/3", 0], ["S", "2b", "1/3", "2/3", 0.3806]], "relaxed_in": "r²SCAN", "starting_structure": "a calculated one from the Open Quantum Materials Database"}, "ground_state": {"method": "r²SCAN", "program": "dft", "energy_above_hull_meV_per_atom": 23, "magnetic_order": "none"}, "notes_on_the_results": {"notes": ["The remaining notes are on the crystal's structure and ground state.", "The crystal lies 23 meV per atom above another structure of this formula, a measured one (COD 9008672) in space group Fm-3m."]}, "run_times": {"this_property": ["r²SCAN relaxation in a fixed cell for the elastic constants, 4 runs (4 atoms, 245 k-points, 3 steps): 8 to 15 s each on 4 vCPUs (Intel Xeon), summing to 46 s."]}}